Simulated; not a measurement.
{"material": "amorphous As₁₁Te₅₉Se₃₀", "nominal_atomic_percent": {"As": 11.0, "Se": 30.0, "Te": 59.0}, "how_its_cells_were_made": "A learned potential (a NEP) cooled 6 melts of about 100 atoms (starting temperature 1200 K) at 0.7 K/ps, under 0.3 GPa, and another, PET-MAD, annealed them. VASP, in r²SCAN+rVV10 without spin, then relaxed each glass's atoms and volume at 0 K. The melts were cooled under a load, which was chosen to bring six trial glasses near their measured densities. So fast a quench leaves more disorder than a real glass has, and the composition may really crystallise or unmix.", "cells": 6, "density": {"method": "The volume that VASP's r²SCAN+rVV10 gave after the learned potential's quench.", "known_error": "It was about 4% under the measured density in 32 chalcogenide glasses and films.", "g_per_cm3": 5.24}, "thermal_conductivity": {"method": "Calculated by the harmonic theory of Allen and Feldman, in r²SCAN+rVV10 without spin, by our plane-wave PAW DFT code. That relaxed each cell's atoms again at its volume, to 0.003 eV/Å, and found its force constants by perturbation theory, at 300 eV and Γ. They were interpolated to 4×4×4 wavevectors, with the long-ranged forces of the Born charges. Those forces are left out in cells 1, 2, 3, 5 and 6, and the levels there are smeared by 0.05 eV. A mode's diffusivity sums its couplings to the others by the heat flux, and we gave that sum's delta function a Gaussian's standard deviation of 0.26 to 0.3 meV, which is four spacings of the lower half of the modes. The modes have Bose–Einstein statistics, and the structure is frozen at every temperature. Anharmonicity, the long free paths of sound waves, any electrons' heat and a film's interfaces are left out.", "known_error": "It usually reads low, and it failed its check on changes. For about 35 chalcogenide glasses and films at room temperature, it gave a median of about 0.75 of the measured value, and 0.6 to 1.15 for eight in ten. Most bulk selenides read about 0.7, as did Ge₂Sb₂Te₅, the best-measured film, while one laboratory's films and two Te-rich glasses mostly read high. It followed the changes among bulk Ge–Ga–Se glasses, but among like tellurides it did worse than assuming none. Other temperatures are unchecked, and many such glasses soften or crystallise below 600 K.", "numerical_tests": "In tests on about ten chalcogenide cells, another k-point moved the value at 300 K by up to 4%, and the recommended 500 eV by about 1% at most. Leaving out the Born charges' forces lowered it by 2 to 6%. VASP's force constants, with our own sum, gave 7% more in one cell. Twice the atoms moved GeSe₂'s by −1 ± 3%.", "cautions": ["Some of these results are doubtful; see the notes after them."], "at_300_k_w_per_m_k": 0.13, "its_standard_error_over_the_cells": 0.004, "by_cell_at_300_k_w_per_m_k": {"1": 0.141, "2": 0.141, "3": 0.115, "4": 0.129, "5": 0.133, "6": 0.123}, "thermal_diffusivity_at_300_k_mm2_per_s": 0.11, "by_temperature_w_per_m_k": {"100 K": 0.124, "150 K": 0.128, "200 K": 0.129, "250 K": 0.13, "300 K": 0.13, "400 K": 0.131, "500 K": 0.131, "600 K": 0.131}, "notes_on_the_results": {"cautions": ["In cells 3, 4, 5 and 6, some interpolated modes away from Γ are imaginary, and are left out.", "Cell 6: Its response to a field was very uneven, or off by over 10% by the program's estimate, so it was run again without the field."]}}, "minimum_thermal_conductivity": {"method": "Cahill and Pohl's formula, for comparison, with the speeds of sound from Voigt's averages of VASP's r²SCAN+rVV10 elastic constants. For those a learned potential proposed how the ions follow a strain.", "known_error": "It reads high. For about 35 chalcogenides, the value at 300 K was a median 1.3 times the measured one, and 1.1 to 2.1 for eight in ten. Such cells' Young's moduli average about 14% under the measured ones, so the speeds are probably a little low.", "longitudinal_and_transverse_speeds_km_per_s": [2.11, 1.14], "at_300_k_w_per_m_k": 0.23, "at_high_temperature_w_per_m_k": 0.23}, "thermodynamics": {"method": "Our harmonic sums over the same r²SCAN+rVV10 modes of our DFT code, at constant volume.", "known_error": "They weren't checked against measurements. They leave out anharmonicity, expansion, the glass transition and the configurational entropy.", "heat_capacity_j_per_g_k": {"100 K": 0.187, "150 K": 0.209, "200 K": 0.218, "250 K": 0.223, "300 K": 0.226, "400 K": 0.229, "500 K": 0.23, "600 K": 0.231}, "vibrational_entropy_at_300_k_j_per_k_and_mole_of_atoms": 48.7, "zero_point_energy_mev_per_atom": 19.4}, "vibrations": {"method": "Our sums over the same harmonic r²SCAN+rVV10 modes and Allen–Feldman diffusivities of our DFT code, with the cells pooled. A participation ratio is 1 where all atoms share a mode's energy equally.", "known_error": "They weren't checked against measurements. In four cells of various glasses, VASP's wavenumbers agreed within about 5 cm⁻¹ (root mean square). So small a cell describes the lowest band poorly, and overstates a localised mode's participation ratio.", "columns": ["per cent of the modes", "their mean diffusivity in mm²/s", "per cent of the conductivity at 300 K", "their mean participation ratio at Γ", "per cent of the infrared intensity at Γ, by the Born charges of cell 4"], "by_wavenumber_per_cm": {"0 to 20": [4.4, 0.392, 16.0, 0.43, 0.9], "20 to 40": [13.1, 0.245, 30.0, 0.48, 3.3], "40 to 60": [15.3, 0.166, 23.7, 0.48, 7.7], "60 to 80": [14.1, 0.119, 15.6, 0.42, 12.7], "80 to 100": [11.7, 0.079, 8.5, 0.34, 11.6], "100 to 120": [6.3, 0.04, 2.3, 0.19, 7.0], "120 to 140": [4.5, 0.023, 0.9, 0.11, 12.1], "140 to 160": [7.1, 0.02, 1.3, 0.11, 10.1], "160 to 180": [6.4, 0.014, 0.8, 0.09, 7.4], "180 to 200": [4.9, 0.01, 0.4, 0.06, 9.0], "200 to 220": [4.2, 0.007, 0.2, 0.06, 5.8], "220 to 240": [3.9, 0.005, 0.2, 0.05, 7.0], "240 to 260": [2.6, 0.004, 0.1, 0.05, 3.5], "260 to 280": [1.5, 0.004, 0.0, 0.05, 1.9]}}, "run_times": ["r²SCAN+rVV10 relaxation, perturbation theory and Allen–Feldman sums in our DFT code, 5 runs (96 to 104 atoms): 1,119 to 3,945 s each on 16 vCPUs (AMD EPYC).", "r²SCAN+rVV10 relaxation, perturbation theory with a field and Allen–Feldman sums in our DFT code, 2 runs (104 atoms): 3,210 to 4,103 s each on 16 vCPUs (AMD EPYC)."]}